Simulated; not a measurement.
{"formula": "Ba2RhN", "space_group": "I-42d", "property": "Bader charges", "method": {"name": "r²SCAN+rVV10, with Bader's analysis of the density", "program": "our DFT code", "known_error": "In our tests on over 100 crystals, our DFT code's and VASP's mean charges of an element differed by 0.01 e in the median, and by about 0.3 e at most, in perchlorates, where our DFT code's match a calculation with all the electrons."}, "notes": ["A Bader charge is not an oxidation state: in a salt it's usually smaller, and in an alloy it also counts how the atoms share the space.", "Our own script averages the atoms' charges, and gives any maximum of the density on a bond between two like atoms of a non-metal or metalloid to those atoms.", "Electrons between the atoms, as in an electride, count as an atom's unless the density has a maximum there."], "caution": "The crystal's structure or ground state is in some doubt; see the notes after the results.", "values": {"mean_charges_e": {"Ba": 0.92, "Rh": -0.53, "N": -1.31}, "mean_basin_volumes_Å3": {"Ba": 37.2, "Rh": 30.6, "N": 13.5}}, "structure": {"cell": {"a": 11.143, "c": 3.818}, "sites": [["Ba", "8d", 0.4581, 0.25, 0.125], ["Rh", "4a", 0, 0, 0], ["N", "4b", 0, 0, 0.5]], "relaxed_in": "r²SCAN+rVV10", "starting_structure": "a calculated one from the Alexandria database"}, "ground_state": {"method": "r²SCAN+rVV10", "program": "our DFT code", "energy_above_hull_meV_per_atom": 28, "magnetic_order": "ferromagnetic", "kind_of_order_is_decided_in_this_method": false}, "notes_on_the_results": {"notes": ["The remaining notes are on the crystal's structure and ground state.", "Another structure of this formula, one from Alexandria in space group P4/mmm, lies 23 meV per atom below the crystal.", "The magnetic order is undecided, since the lowest states are too close to rank with confidence. DFT often gives a metal weak moments that the real one lacks, so this one's may not be real."]}, "run_times": {"this_property": ["Our DFT code, r²SCAN+rVV10 single point with Bader charges, 2 runs (8 atoms, 375 k-points, spin-polarised): 52 to 85 s each on 16 vCPUs (AMD EPYC)."]}}